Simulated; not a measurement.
{"formula": "Pa4OsRh3", "space_group": "Pmm2", "property": "electric field gradients and quadrupole couplings", "method": {"name": "r²SCAN", "program": "dft", "known_error": "These runs use's own PAW data, which differ from the ground state's."}, "notes": ["The gradients are for atoms at rest. Vzz is the tensor's principal value of largest size. A coupling is the size of eQVzz/h, for the isotope's tabulated quadrupole moment Q (Stone, IAEA, INDC(NDS)-0833, 2021). A site's number counts its element's sites in the structure's order.", "Spin–orbit coupling is left out, which can move the gradients at and beside Pa and Os. In our tests it moved some heavy elements' by next to nothing, and Bi's in Bi₂Se₃ by over half.", "We haven't compared a gradient at Os with measurement, so the known error doesn't cover it.", "The remaining notes are on the crystal's structure and ground state.", "Few compounds of Pa have been made, so a missing competing phase is likelier than usual.", "DFT can miss strong correlation in the 5f bands of protactinium, so the real states at the Fermi level may be quite different."], "caution": "Some of these results are doubtful; see the notes after them.", "structure": {"cell": {"a": 3.796, "b": 3.991, "c": 11.191}, "sites": [["Pa", "1a", 0, 0, 0], ["Pa", "1b", 0, 0.5, 0.2756], ["Pa", "1c", 0.5, 0, 0.5062], ["Pa", "1d", 0.5, 0.5, 0.7764], ["Os", "1a", 0, 0, 0.7409], ["Rh", "1b", 0, 0.5, 0.5368], ["Rh", "1c", 0.5, 0, 0.2416], ["Rh", "1d", 0.5, 0.5, 0.0431]], "relaxed_in": "r²SCAN", "starting_structure": "a calculated one from the Alexandria database"}, "values": {"sites": {"Pa1": {"Vzz_1e21_V_per_m2": null}, "Pa2": {"Vzz_1e21_V_per_m2": null}, "Pa3": {"Vzz_1e21_V_per_m2": null}, "Pa4": {"Vzz_1e21_V_per_m2": null}, "Os": {"Vzz_1e21_V_per_m2": -28.4, "asymmetry": 0.6, "Vzz_axis": "along c (towards a neighbouring Pa)", "isotope": "189Os", "quadrupole_coupling_size_MHz": 591, "highest_NQR_line_MHz": 313}, "Rh1": {"Vzz_1e21_V_per_m2": -14.1, "asymmetry": 0.5}, "Rh2": {"Vzz_1e21_V_per_m2": -14.4, "asymmetry": 0.44}, "Rh3": {"Vzz_1e21_V_per_m2": -13.1, "asymmetry": 0.56}}}, "ground_state": {"method": "r²SCAN", "program": "dft", "energy_above_hull_meV_per_atom": 5, "magnetic_order": "none"}, "notes_on_the_results": {"notes": ["In 10²¹ V/m², Vzz comes out as −11.1 (asymmetry 0.75) at Pa1, −11.3 (asymmetry 0.83) at Pa2, −16.2 (asymmetry 0.66) at Pa3 and +11.1 (asymmetry 0.42) at Pa4. That isn't given as a value, since the f shell may be partly filled, and this calculation can't be relied on for which of its orbitals are filled.", "By Löwdin's projections in the DFT code, Os's d orbitals hold 6.91 electrons, and dxy + dx²−y² − (dxz + dyz)/2 − dz² is +0.06, with z along the axis of Vzz. These counts move charge from anions to cations, so they compare only between sites with like neighbours, and to about 0.03 electron. A positive imbalance makes Vzz more positive, but uneven p orbitals, which aren't counted, often outweigh it.", "At Rh1, Rh2 and Rh3, a coarser mesh of k-points may change the gradient by up to a quarter, or by 0.04 × 10²¹ V/m² where it is small.", "Where the asymmetry is near 1, Vzz's sign and axis say little."]}, "run_times": {"this_property": ["r²SCAN single point with electric field gradients (8 atoms, 2,376 k-points): 2.1 min on 16 vCPUs (Intel Xeon).", "r²SCAN single point with electric field gradients on a coarser k-mesh as a check (8 atoms, 1,056 k-points): 2.7 min on 4 vCPUs (Intel Xeon).", "r²SCAN single point (8 atoms, 540 k-points): 3.5 min on 4 vCPUs (Intel Xeon).", "Together these used 59 vCPU-minutes."]}}